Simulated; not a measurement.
{"formula": "ScV2", "space_group": "I4/mmm", "property": "magnetic ordering temperature, exchange couplings and magnons", "method": {"name": "r²SCAN linear response, with a classical Monte Carlo", "program": "The DFT code and UppASD 6.0.2"}, "notes": ["The spins are turned slightly, with all the electrons free to relax, and the energy is mapped on E = −Σ J e·e over pairs of unit vectors, so a positive J favours parallel spins.", "The response is on a k-mesh of 1,728 points, with 42 empty bands and a smearing of 0.1 eV.", "The model leaves out anisotropy, which can hold a collinear order against a small gain.", "The Curie–Weiss temperature is much rougher than an ordering temperature, and can have the wrong sign where couplings compete.", "A coupling's neighbours are the number of such pairs that an atom of its first site has, on average.", "The remaining notes are on the crystal's structure and ground state.", "r²SCAN can give a metal moments that are too large, or that the real one lacks, and can choose the wrong order.", "r²SCAN's large moments on V made several metals' volumes over 5% too large in our tests."], "caution": "Some of these results are doubtful; see the notes after them.", "values": {"neel_temperature_K": null, "mean_field_temperature_K": null, "curie_weiss_temperature_K": -1760, "model_keeps_the_order": false, "magnon_bandwidth_meV": null, "mean_spins_with_what_they_induce_μB": {"V": 1.71}, "chief_couplings": [{"pair": "V–V", "distance_Å": 2.55, "neighbours": 4, "spins": "opposed", "J_meV": -105.7}, {"pair": "V–V", "distance_Å": 3.28, "neighbours": 4, "spins": "parallel", "J_meV": -43.3}, {"pair": "V–V", "distance_Å": 3.79, "neighbours": 1, "spins": "opposed", "J_meV": -25.0}, {"pair": "V–V", "distance_Å": 4.63, "neighbours": 4, "spins": "parallel", "J_meV": 5.5}, {"pair": "V–V", "distance_Å": 5.29, "neighbours": 8, "spins": "opposed", "J_meV": 8.1}, {"pair": "V–V", "distance_Å": 5.93, "neighbours": 1, "spins": "opposed", "J_meV": 5.6}, {"pair": "V–V", "distance_Å": 7.1, "neighbours": 16, "spins": "parallel", "J_meV": 1.0}]}, "structure": {"cell": {"a": 3.277, "c": 9.722}, "sites": [["Sc", "2a", 0, 0, 0], ["V", "4e", 0, 0, 0.3049]], "relaxed_in": "r²SCAN", "starting_structure": "a calculated one from the Alexandria database"}, "ground_state": {"method": "r²SCAN", "program": "dft", "energy_above_hull_meV_per_atom": 104, "magnetic_order": "antiferromagnetic"}, "notes_on_the_results": {"notes": ["With all its spins parallel, the crystal lies 34 meV per spin above this order in r²SCAN, which is far less than in the model. So its spins don't follow the model, and none of these values can be relied on.", "In this calculation it is a metal.", "All of one atom's couplings add up to: V +202 meV. In such a sum each counts as positive where it favours this order. The model fades them out between 7 and 14 Å, and each sum is of the faded ones, though the chief couplings are given whole. In the model, parallel spins lie 329 meV per spin above this order, with the structure held.", "Cooled in UppASD, the model ends in a spiral or canted state, 39 meV per spin below this order. That gain is 27.9% of the cooled state's energy. In that state the V–V pairs at 2.55 Å that are opposed in this order have a mean cosine of −0.66, and the V–V pairs at 3.28 Å that are parallel in this order have a mean cosine of +0.31.", "In a classical Monte Carlo (UppASD) the cooled state orders at 435 K, against 1080 K in mean field. Since that state isn't the collinear order that was calculated, neither of its temperatures is given as a value. Couplings from small turns may not hold so far from the calculated order, so they suggest only that turning some spins would lower it."]}, "run_times": {"this_property": ["r²SCAN single point (3 atoms, 256 k-points, spin-polarised, light settings): 4 s on 4 vCPUs (AMD EPYC).", "r²SCAN single point with exchange couplings (3 atoms, 1,728 k-points, spin-polarised): 8.9 min on 4 vCPUs (AMD EPYC).", "UppASD, classical Heisenberg Monte Carlo temperature scan with the model's ground state (2 spins and 429 couplings per cell, supercells of some thousands of spins): 62 s on 16 vCPUs (Intel Xeon).", "Together these used 52 vCPU-minutes."]}}